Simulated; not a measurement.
{"formula": "CsNaTe", "space_group": "P4/nmm", "property": "point defect", "of": {"defect": "Te vacancy"}, "method": {"name": "DD-RSH-CAM supercell at one k-point, with the atoms held where r²SCAN+rVV10 left them after a search in PBEsol, and corrected for its size", "program": "VASP 6.6.1, with our DFT code for the band gap and the permittivities, and pydefect 0.10.1 for the correction", "known_error": "Seven anion vacancies' levels were 0.2 eV from measured ones on average."}, "notes": ["Charges from +2 to 0 were calculated, in a supercell of 48 atoms whose images lie 13.6 Å apart. There, at one mean-value k-point, away from Γ, VASP relaxed six defect structures with PBEsol, and then, with r²SCAN+rVV10, the best at each charge that the defect held. A relaxation stops, often at its first step in the second functional, once it is predicted to gain under 4 meV more in the first or 8 meV in the second, and that gain is counted. One that runs out of steps may have up to 50 meV left. The size correction (after Kumagai and Oba) uses a static permittivity of 7.3 to 7.6 by axis.", "The remaining notes are on the crystal's structure and ground state.", "The gap in r²SCAN+rVV10 is typically 20 to 30% too narrow, by our tests.", "With spin–orbit coupling a gap in r²SCAN+rVV10 is usually too narrow, so it needn't be nearer the real one than the gap without."], "caution": "Some of these results are doubtful; see the notes after them.", "structure": {"origin_choice": 2, "cell": {"a": 5.278, "c": 8.508}, "sites": [["Cs", "2c", 0.25, 0.25, 0.3449], ["Na", "2a", 0.75, 0.25, 0], ["Te", "2c", 0.25, 0.25, 0.7998]], "relaxed_in": "r²SCAN+rVV10", "starting_structure": "a calculated one from the Materials Project"}, "values": {"host_band_gap_eV": 3.82, "stable_charges": [2, 1, 0], "further_charges_may_be_stable": true, "transition_levels": [{"charges": "+2/+1", "above_valence_band_eV": 1.65, "below_conduction_band_eV": 2.17}, {"charges": "+1/0", "above_valence_band_eV": 2.63, "below_conduction_band_eV": 1.19}]}, "ground_state": {"method": "r²SCAN+rVV10", "program": "our DFT code", "energy_above_hull_meV_per_atom": 0, "magnetic_order": "none"}, "notes_on_the_results": {"notes": ["VASP then ran DD-RSH-CAM on three of the defect's structures and on the perfect cell, with the atoms held. Those are the states that were stable in r²SCAN or might become so, and the hybrid hasn't tested any other charge. The valence-band top is the perfect cell's highest level, moved by r²SCAN's step from its k-point to the true top, and the gap of 3.8 eV is DD-RSH-CAM's by our DFT code. These values leave out spin–orbit coupling, which narrows the ground state's gap by 0.25 eV. DD-RSH-CAM's share of exact exchange falls from 100% at short range to 25% at long range, which is the inverse of the crystal's electronic permittivity, and is half way between at 0.4 Å.", "As the Fermi level rises through the gap, the defect's charge goes from +2 to +1, then 0. (+2/+1) lies 1.65 eV above the valence-band top and 2.17 eV below the conduction-band bottom. (+1/0) lies 2.63 eV above the valence-band top and 1.19 eV below the conduction-band bottom. No negative state was found to be stable in the gap.", "Counting from the valence-band top, the study from r²SCAN+rVV10's energies, in HSE06's gap of 2.9 eV, has (+2/+1) at 1.03 eV; (+1/0) at 2.12 eV. That puts (+2/+1) 1.87 eV and (+1/0) 0.78 eV below HSE06's conduction-band bottom.", "At a charge of +2, its 4 nearest Na (at first 3.14 Å away) move about 0.4 Å outwards. At a charge of +1, with one unpaired electron, its 4 nearest Na (at first 3.14 Å away) move about 0.15 Å outwards. At a charge of 0, its 4 nearest Na (at first 3.14 Å away) move about 0.1 Å inwards.", "No run was made at a negative charge, since the search stops where PBEsol shows no level of the defect's own for more electrons, so such a state isn't ruled out.", "The remaining notes are on the crystal's structure and ground state.", "Learned potentials relaxed some other structures of this formula and put them higher, and DFT didn't calculate them, so one may still be lower."]}, "run_times": {"this_property": ["Our DFT code, r²SCAN DFPT permittivity and Born charges with their ground state (6 atoms, 64 k-points, further k-points of its own for the field's response): 21 s on 4 vCPUs (AMD EPYC).", "Our DFT code, RPA@r²SCAN dielectric matrix at one q-point with its ground state (6 atoms, 4 k-points, 989 empty bands, 150 eV screening cutoff): 14 s on 16 vCPUs (AMD EPYC).", "Our DFT code, DD-RSH-CAM single point (6 atoms, 75 k-points): 18 s on 16 vCPUs (AMD EPYC).", "Our DFT code, DD-RSH-CAM's screened stand-in single point with band energies (6 atoms, 75 k-points, bands at 2 k-points): 43 s on 16 vCPUs (Intel Xeon).", "Our DFT code, r²SCAN single point, 2 runs (6 atoms): 7 s (36 k-points) and 8 s (150 k-points) on 4 vCPUs (AMD EPYC).", "Our DFT code, r²SCAN single point with band energies, 2 runs (6 atoms, 36 k-points): 8 s (bands at 12 k-points) and 12 s (bands at 46 k-points) on 4 vCPUs (AMD EPYC).", "Our DFT code, HSE06 single point with band energies (6 atoms, 75 k-points, bands at 2 k-points): 43 s on 16 vCPUs (Intel Xeon).", "Our DFT code, r²SCAN single point with band energies (6 atoms, 72 k-points, bands at 4 k-points): 13 s on 4 vCPUs (Intel Xeon).", "Our DFT code, r²SCAN DFPT Γ-point phonons, permittivity and Born charges with their ground state (6 atoms, 64 k-points, further k-points of its own for the field's response): 15 s on 16 vCPUs (AMD EPYC).", "pydefect, finite-size charge corrections, 8 runs: 2 to 3 s each on 4 vCPUs, summing to 22 s.", "Its runs, timed or not, include those on the perfect crystal, and the semilocal search for the defect's structures."]}}